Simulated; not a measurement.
{"formula": "Bi2S3", "space_group": "Pnma", "property": "point defect", "of": {"defect": "V on Bi's site", "site": ["Bi", "4c", 0.0133, 0.25, 0.1743]}, "method": {"name": "r²SCAN+rVV10 supercell at one k-point, searched from several starting structures in PBEsol, corrected for its size, and set against HSE06's band edges", "program": "VASP 6.6.1, with our DFT code for the band edges and the permittivity, and pydefect 0.10.1 for the correction", "known_error": "Twenty-nine levels of Ti to Cu, nearly all in tetrahedral semiconductors, were 0.2 eV from measured ones on average, but both in gaps of over 3.5 eV were 0.8 too high; formation energies were 0.5 eV off for Schottky and Frenkel pairs, nearly all in halides, and a like calculation of neutral oxygen vacancies was 0.8 eV off."}, "notes": ["Charges from +3 to −2 were calculated, in a supercell of 60 atoms whose images lie 11.1 Å apart. There, at one mean-value k-point, away from Γ, VASP relaxed 29 defect structures with PBEsol, and then, with r²SCAN+rVV10, the best at each charge that the defect held. A relaxation stops, often at its first step in the second functional, once it is predicted to gain under 4 meV more in the first or 8 meV in the second, and that gain is counted. One that runs out of steps may have up to 50 meV left. The size correction (after Kumagai and Oba) uses a static permittivity of 19 to 95 by axis. Of two sites it is on the one that is lowest at a charge of +2, by 0.05 eV in PBEsol. Its other charges were started only there, and on another site its levels may differ.", "Where V has a partly filled d or f shell, its levels are less sure, since r²SCAN misplaces such a shell.", "The remaining notes are on the crystal's structure and ground state.", "Without spin–orbit coupling, the gap in r²SCAN+rVV10 of a compound of Pb, Bi or Po can be far wider than the real one, as it is in PbTe and Bi₂Te₃.", "With spin–orbit coupling a gap in r²SCAN+rVV10 is usually too narrow, so it needn't be nearer the real one than the gap without."], "caution": "The crystal's structure or ground state is in some doubt; see the notes after the results.", "structure": {"cell": {"a": 11.361, "b": 3.987, "c": 11.076}, "sites": [["Bi", "4c", 0.0133, 0.25, 0.1743], ["Bi", "4c", 0.3393, 0.25, 0.9672], ["S", "4c", 0.0491, 0.25, 0.6286], ["S", "4c", 0.2141, 0.25, 0.3067], ["S", "4c", 0.3784, 0.25, 0.5572]], "relaxed_in": "r²SCAN+rVV10", "starting_structure": "a measured one from the Crystallography Open Database"}, "values": {"host_band_gap_eV": 1.99, "stable_charges": [2, 1, 0, -1], "transition_levels": [{"charges": "+2/+1", "above_valence_band_eV": 0.87, "below_conduction_band_eV": 1.12}, {"charges": "+1/0", "above_valence_band_eV": 1.01, "below_conduction_band_eV": 0.97}, {"charges": "0/-1", "above_valence_band_eV": 1.37, "below_conduction_band_eV": 0.61}], "formation_energy_with_fermi_level_at_valence_band_top_eV": {"+2": -0.56, "+1": 0.31, "0": 1.32, "-1": 2.69, "-2": 4.95}, "formation_energy_with_fermi_level_in_mid_gap_eV": 1.3, "growth_for_these_energies": {"favours_the_defect": "most", "chemical_potentials_from_elements_at_0_K_eV": {"V": -2.67, "Bi": -0.67}, "in_equilibrium_with": ["solid V₃S₄ from the Materials Project", "solid V₅S₈ from the Materials Project"]}, "unpaired_electrons": {"+2": 0, "+1": 1, "0": 2, "-1": 3}, "capture_of_a_carrier": {"charge_before": 0, "captures": "hole", "zero_phonon_line_eV": 1.01, "relaxation_energy_eV": 0.58, "mean_phonon_energy_meV": 16, "huang_rhys_factor": 36.5, "classical_barrier_to_nonradiative_capture_eV": 0.08, "emission_peak_if_radiative_eV": 0.43, "emission_width_at_300_K_eV": 0.41}}, "ground_state": {"method": "r²SCAN+rVV10", "program": "our DFT code", "energy_above_hull_meV_per_atom": 0, "magnetic_order": "none"}, "notes_on_the_results": {"notes": ["Aligned by the mean electrostatic potential, HSE06's valence-band top lies 0.29 eV below r²SCAN+rVV10's, and its conduction-band bottom 0.09 eV above r²SCAN+rVV10's, whose gap is 1.60 eV with the supercell's settings. These values leave out spin–orbit coupling, which narrows the ground state's gap by 0.47 eV. Unless it is said below, a deep level stays put while those edges move, so its depth changes by that edge's shift.", "At a charge of +2, it has 5 S at 2.13 to 2.51 Å, where Bi had 6 S at 2.68 to 3.04 Å, and lies 0.8 Å off the site. At a charge of +1, with one unpaired electron and 78% of the atoms' spin on one V, it has 5 S at 2.15 to 2.49 Å, where Bi had 6 S at 2.68 to 3.04 Å, and lies 0.8 Å off the site. At a charge of 0, with two unpaired electrons and 87% of the atoms' spin on one V, it has 6 S at 2.43 to 2.77 Å, where Bi had 6 S at 2.68 to 3.04 Å. At a charge of −1, with three unpaired electrons and 89% of the atoms' spin on one V, it has 6 S at 2.48 to 2.83 Å, where Bi had 6 S at 2.68 to 3.04 Å, and lies 0.3 Å off the site.", "At a charge of 0 the defect can capture a hole from the valence-band top, which frees 1.01 eV. The atoms then move, by 10.9 amu^½ Å in mass-weighted distance, and give 0.58 eV to phonons, so the emission peaks at 0.43 eV. Of that relaxation, 0.13 eV is the correction for the cell's size, mostly for the ions' polarisation beyond it. The motion and its forces are only those within the cell. By the forces that set off that motion, the phonons' mean energy is 16 meV, and so the Huang–Rhys factor is 37. That makes the band 0.23 eV wide at half its height in the cold, and 0.41 eV at 300 K. The two states' parabolas cross 0.08 eV up, which is the classical barrier to capture without light. Any error in HSE06's gap passes into these energies. Stiff modes rule the phonons' mean energy, so the Huang–Rhys factor is a lower bound. This isn't the light of a transition within V's own d or f shells, which wasn't calculated. In our tests in GaN, this method's emission peaks were 0.15 to 0.9 eV too low.", "These further numbers aren't settled. A state at a charge of +3 isn't counted, since a carrier is too loosely held for this method to be trusted on its energy. If it is counted, then by r²SCAN+rVV10's own states, at +3, +2, +1, 0, −1 and −2, (+3/+2) lies 0.12 eV above the valence-band top. A carrier in a wide orbital is counted from its band edge there, and moves with it from r²SCAN to HSE06. The energy of so spread a hole depends on the cell. At its one k-point, the perfect crystal's highest filled level lies 0.09 eV below the valence-band top.", "With the Fermi level less than 0.28 eV above the valence-band top its energy is below zero, so it would form until it had pushed the Fermi level back.", "At a charge of −2, where it isn't stable, the last carriers may be the band's own, which only so small a cell holds near the defect. The charge +1 is stable by only 0.07 eV, which is within this method's error, so it may not be stable at all. Places off the site weren't searched at a charge of +2, and so small an ion may lie lower at one. Only the nearest neighbours are listed, so longer bonds may be left out.", "The remaining notes are on the crystal's structure and ground state.", "Only estimates put some other structures of this formula higher, so one may still be lower. They rest partly on a stored DFT result in ABINIT's r²SCAN, shifted by a fit to the scale of our DFT code's r²SCAN+rVV10, and partly on a structure that a learned potential relaxed, and DFT didn't."]}, "run_times": {"this_property": ["Our DFT code, r²SCAN single point, 2 runs (20 atoms): 8 s (20 k-points) and 15 s (90 k-points) on 4 vCPUs (AMD EPYC).", "Our DFT code, r²SCAN single point with band energies, 3 runs (20 atoms, 20 k-points): from 5 s (bands at 22 k-points) to 7 s (bands at 44 k-points) on 16 vCPUs (AMD EPYC), summing to 19 s.", "Our DFT code, r²SCAN single point with band energies, 3 runs (20 atoms): from 9 s (20 k-points, bands at 10 k-points) to 18 s (48 k-points, bands at 4 k-points) on 4 vCPUs (AMD EPYC), summing to 36 s.", "Our DFT code, HSE06 single point with band energies (20 atoms, 24 k-points, bands at 5 k-points): 73 s on 32 vCPUs (AMD EPYC).", "Our DFT code, r²SCAN DFPT Γ-point phonons, permittivity and Born charges with their ground state (20 atoms, 32 k-points, 108-point k-mesh for the density and further k-points of its own for the field's response): 1.8 min on 16 vCPUs (AMD EPYC).", "pydefect, finite-size charge corrections, 30 runs: 2 to 3 s each on 4 vCPUs, summing to 65 s.", "Its runs, timed or not, include those on the perfect crystal, and any on an element, but not those behind its hull of competing phases."]}}